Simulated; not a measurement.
{"formula": "MgAg4Au5", "space_group": "P4/mmm", "property": "Bader charges", "method": {"name": "r²SCAN, with Bader's analysis of the density", "program": "our DFT code", "known_error": "In our tests on over 100 crystals, our DFT code's and VASP's mean charges of an element differed by 0.01 e in the median, and by about 0.3 e at most, in perchlorates, where our DFT code's match a calculation with all the electrons."}, "notes": ["Sites are numbered by element in the order of the structure's list, and are given only where an element's atoms differ by 0.05 e or more.", "A Bader charge is not an oxidation state: in a salt it's usually smaller, and in an alloy it also counts how the atoms share the space.", "Our own script averages the atoms' charges, and gives any maximum of the density on a bond between two like atoms of a non-metal or metalloid to those atoms.", "Electrons between the atoms, as in an electride, count as an atom's unless the density has a maximum there.", "The values leave out spin–orbit coupling."], "values": {"mean_charges_e": {"Mg": 1.64, "Ag": 0.19, "Au": -0.48}, "charges_of_unlike_sites_e": {"Ag1": 0.15, "Ag2": 0.24, "Au1": -0.24, "Au2": -0.83, "Au3": -0.25}, "mean_basin_volumes_Å3": {"Mg": 5.7, "Ag": 16.1, "Au": 21.1}}, "structure": {"cell": {"a": 3.468, "c": 14.594}, "sites": [["Mg", "1a", 0, 0, 0], ["Ag", "2g", 0, 0, 0.2007], ["Ag", "2g", 0, 0, 0.4002], ["Au", "1d", 0.5, 0.5, 0.5], ["Au", "2h", 0.5, 0.5, 0.0979], ["Au", "2h", 0.5, 0.5, 0.2997]], "relaxed_in": "r²SCAN", "starting_structure": "a calculated one from the Alexandria database"}, "ground_state": {"method": "r²SCAN", "program": "our DFT code", "energy_above_hull_meV_per_atom": 35, "magnetic_order": "none"}, "run_times": {"this_property": ["Our DFT code, r²SCAN single point with Bader charges (10 atoms, 484 k-points): 36 s on 4 vCPUs (Intel Xeon)."]}}